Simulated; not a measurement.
{"formula": "Sr2Co2Ge2N", "space_group": "C2/m", "property": "Bader charges", "method": {"name": "r²SCAN, with Bader's analysis of the density", "program": "our DFT code", "known_error": "In our tests on over 100 crystals, our DFT code's and VASP's mean charges of an element differed by 0.01 e in the median, and by about 0.3 e at most, in perchlorates, where our DFT code's match a calculation with all the electrons."}, "notes": ["A Bader charge is not an oxidation state: in a salt it's usually smaller, and in an alloy it also counts how the atoms share the space.", "Our own script averages the atoms' charges, and gives any maximum of the density on a bond between two like atoms of a non-metal or metalloid to those atoms.", "Electrons between the atoms, as in an electride, count as an atom's unless the density has a maximum there.", "The remaining notes are on the crystal's structure and ground state.", "r²SCAN can give a metal moments that are too large, or that the real one lacks, and can choose the wrong order.", "r²SCAN puts the magnetic metals Cr, Fe and Co too low in energy beside many of their compounds, so this crystal's energy above the hull may be too high."], "caution": "The crystal's structure or ground state is in some doubt; see the notes after the results.", "values": {"mean_charges_e": {"Sr": 1.38, "Co": 0.07, "Ge": -0.76, "N": -1.38}, "mean_basin_volumes_Å3": {"Sr": 18.4, "Co": 14.6, "Ge": 25.7, "N": 14.2}}, "structure": {"cell": {"a": 11.904, "b": 4.019, "c": 7.208, "beta": 130.35}, "sites": [["Sr", "4i", 0.4448, 0, 0.1874], ["Co", "4i", 0.1791, 0, 0.2891], ["Ge", "4i", 0.1865, 0, 0.6249], ["N", "2a", 0, 0, 0]], "relaxed_in": "r²SCAN", "starting_structure": "a calculated one from the Alexandria database"}, "ground_state": {"method": "r²SCAN", "program": "our DFT code", "energy_above_hull_meV_per_atom": 18, "magnetic_order": "antiferromagnetic"}, "notes_on_the_results": {"notes": ["The remaining notes are on the crystal's structure and ground state.", "In its magnetic order, a distortion strains the crystal by up to 0.6% and shifts atoms by up to 0.03 Å, which is averaged out in the structure that is given."]}, "run_times": {"this_property": ["Our DFT code, r²SCAN single point with Bader charges (14 atoms, 384 k-points, spin-polarised): 99 s on 16 vCPUs (AMD EPYC)."]}}